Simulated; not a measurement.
{"material": "amorphous Zr₅₀Ti₃₁Al₁₉", "nominal_atomic_percent": {"Al": 19.0, "Ti": 31.0, "Zr": 50.0}, "how_its_cells_were_made": "The learned potential PET-MAD-S 1.6 cooled 6 melts of about 100 atoms (starting temperature 2000 to 2500 K) at 22 to 27 K/ps, with its pressure corrected to DFT's, to 45% of their starting temperature, and then to 300 K in a few ps. VASP, in r²SCAN at one k-point, without spin, then relaxed each glass's atoms and volume at 0 K. So fast a quench leaves more disorder than a real glass has, and the composition may really crystallise or unmix.", "cells": 6, "density": {"method": "The volume that VASP's r²SCAN gave after the learned potential's quench.", "known_error": "Against 31 measured amorphous metals it was 3% high on average, and its root-mean-square error in a change was 9%.", "g_per_cm3": 5.43}, "resistivity": {"method": "Calculated by the Kubo–Greenwood formula, in r²SCAN without spin, by our plane-wave PAW DFT code, at 500 eV on a shifted 3×3×3 mesh. The formula's delta function is broadened to a half-width of 0.1 eV at 1/e of its height. The cells' conductivities are averaged over the axes and then over the cells. The structure is VASP's relaxed one, with no thermal motion, so the temperature enters only by the Fermi function. Spin–orbit coupling, localisation beyond the cell, and a real sample's impurities, voids and surfaces are left out.", "known_error": "It narrowly missed our bar on 93 measured amorphous metals with under 40% of Mn, Fe and Co. It was about 10% low on average, and the root-mean-square error of the logarithm was 26% (32% among films), against 53% for one constant. By a split made afterwards, the 71 that are based on transition metals give 21% against 28%, with 83% of clearly different pairs in the right order, where our bar is 85%. All ten that measure over 300 µΩ cm came out at 0.4 to 0.7 of that. Only one of the 93 held nitrogen, and none was a boride or phosphide of an early transition metal.", "numerical_tests": "In tests on other cells, a 4×4×4 mesh moved seven resistivities by −2 to +7%. In PBEsol, 200 atoms moved three glasses' by about 1%, and raised a better conductor's by 19%. Our own sum on VASP's matrix elements agreed within 3% in three cells, in r²SCAN and PBEsol.", "cautions": ["Some of these results are doubtful; see the notes after them."], "at_300_k_microohm_cm": 172.0, "its_standard_error_over_the_cells": 3.0, "by_cell_microohm_cm": {"1": 163.0, "2": 172.0, "3": 170.0, "4": 170.0, "5": 171.0, "6": 186.0}, "at_other_broadenings_microohm_cm": {"0.05 eV": 173.0, "0.2 eV": 168.0, "0.4 eV": 160.0}, "notes_on_the_results": {"cautions": ["In cells 2, 3 and 6, the program found no broadening at which the conductivity is level at 300 K.", "Among the checked alloys that were calculated at 100 to 200 µΩ cm, one constant did as well as this method (22%), so a small difference from another such alloy may not be real."]}}, "thermal_conductivity": {"method": "The electrons' part is from the same Kubo–Greenwood sums, in r²SCAN without spin, by our plane-wave PAW DFT code. The vibrations' part is by the harmonic theory of Allen and Feldman, in r²SCAN without spin, by our plane-wave PAW DFT code. That relaxed the atoms of cells 1 and 2 again, and found the force constants by perturbation theory, at 500 eV and Γ with the levels smeared by 0.2 eV. They were interpolated to 4×4×4 wavevectors, and the theory's delta function was given a standard deviation of 0.52 to 0.56 meV. The structure is frozen at every temperature. Anharmonicity and the long free paths of sound waves are left out.", "known_error": "It failed our check on 17 totals from laboratories, with a root-mean-square error of the logarithm of 44%, against 42% for a guess from one resistivity for all. Without one paper's three Fe–Sn films, whose values are indirect, those are 27 and 39%. By a split made afterwards, the seven non-magnetic ones, all bulk glasses of Zr or Pd, give 9 and 15%, but are too few to judge by. The electrons' part has the resistivity's error. In five non-magnetic glasses the vibrations' part was 0.4 to 0.8 of what the measured total leaves after the Wiedemann–Franz law. Only room temperature was compared.", "cautions": ["Some of these results are doubtful; see the notes after them."], "total_at_300_k_w_per_m_k": 4.88, "electrons_part_at_300_k_w_per_m_k": 4.28, "their_lorenz_number_v2_per_k2": 2.45e-08, "vibrations_part_at_300_k_w_per_m_k": 0.6, "total_by_temperature_w_per_m_k": {"100 K": 1.9, "150 K": 2.68, "200 K": 3.42, "250 K": 4.15, "300 K": 4.88, "400 K": 6.34, "500 K": 7.82, "600 K": 9.32}, "notes_on_the_results": {"cautions": ["In cell 1, some interpolated modes away from Γ are imaginary, and are left out."]}}, "thermopower": {"method": "The same Kubo–Greenwood sums, in r²SCAN without spin, by our plane-wave PAW DFT code.", "known_error": "It isn't converged in the mesh or the broadening, and halving or doubling that flipped its sign in about a third of 270 alloys. In three papers' nine glasses, eight of them based on Ca or Ga, its sign was right, and its root-mean-square error was 4 µV/K, against 6 for guessing zero. It didn't follow their changes with composition.", "at_300_k_microvolt_per_k": 1.4, "its_standard_error_over_the_cells": 0.9, "at_other_broadenings_microvolt_per_k": {"0.05 eV": 0.2, "0.2 eV": 1.8}}, "density_of_states": {"method": "Our sums over the same levels, in r²SCAN without spin, by our plane-wave PAW DFT code, each broadened by exp(−x²/s²) with s = 0.15 eV, and counting both spins.", "known_error": "It wasn't checked against measurements. A measured Sommerfeld coefficient is larger than the bare one, by the electrons' coupling to vibrations and spins.", "at_the_fermi_level_per_ev_and_atom": 1.1, "bare_sommerfeld_coefficient_mj_per_k2_and_mole_of_atoms": 2.6, "by_depth_below_the_fermi_level_per_ev_and_atom": {"0.5 eV": 1.28, "1 eV": 1.24, "1.5 eV": 1.06, "2 eV": 0.89, "2.5 eV": 0.71, "3 eV": 0.47, "3.5 eV": 0.35, "4 eV": 0.24, "4.5 eV": 0.1, "5 eV": 0.12, "5.5 eV": 0.14, "6 eV": 0.17, "6.5 eV": 0.12, "7 eV": 0.1, "7.5 eV": 0.05, "8 eV": 0.01}}, "thermodynamics": {"method": "Our harmonic sums over the modes of cells 1 and 2, in r²SCAN without spin, by our plane-wave PAW DFT code, at constant volume and with no part for electrons or spins.", "known_error": "They weren't checked against measurements. They leave out anharmonicity, expansion, the glass transition and the configurational entropy.", "heat_capacity_j_per_g_k": {"100 K": 0.236, "150 K": 0.299, "200 K": 0.33, "250 K": 0.346, "300 K": 0.356, "400 K": 0.366, "500 K": 0.371, "600 K": 0.374}, "vibrational_entropy_at_300_k_j_per_k_and_mole_of_atoms": 33.8, "zero_point_energy_mev_per_atom": 31.9}, "run_times": ["r²SCAN ground state and Kubo–Greenwood sums in our DFT code, 6 runs (96 to 104 atoms): 227 to 384 s each on 16 vCPUs (AMD EPYC).", "r²SCAN relaxation, perturbation theory and Allen–Feldman sums in our DFT code, 2 runs (96 to 104 atoms): 697 to 3,150 s each on 16 vCPUs (AMD EPYC)."]}